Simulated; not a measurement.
{"formula": "AgBrF5", "space_group": "P-1", "property": "band gap", "method": {"name": "HSE06, without phonons or spin–orbit coupling", "program": "dft", "known_error": "We have no test on such magnets, and in our tests on 44 magnetic insulators of 3d metals HSE06 missed the measured gap by 0.7 eV on average."}, "notes": ["Whether the gap is direct is judged in the zone of the magnetic cell, which is twice as large as the crystal's primitive cell and folds its bands.", "The remaining notes are on the crystal's structure and ground state.", "r²SCAN+rVV10 can choose the wrong magnetic order, or give one to a crystal that really has none."], "caution": "The crystal's structure or ground state is in some doubt; see the notes after the results.", "values": {"band_gap_eV": 2.47, "gap_type": "indirect", "least_direct_gap_eV": 2.54, "sizes_of_the_largest_moments_within_atomic_spheres_μB": {"Ag": 0.58}}, "structure": {"cell": {"a": 5.285, "b": 5.997, "c": 6.941, "alpha": 92.3, "beta": 98.66, "gamma": 98.71}, "sites": [["Ag", "1a", 0, 0, 0], ["Ag", "1f", 0.5, 0, 0.5], ["Br", "2i", 0.2485, 0.5328, 0.7551], ["F", "2i", 0.2191, 0.4096, 0.9918], ["F", "2i", 0.2847, 0.8424, 0.8831], ["F", "2i", 0.2392, 0.0484, 0.2628], ["F", "2i", 0.2878, 0.6632, 0.4985], ["F", "2i", 0.2204, 0.2437, 0.6461]], "relaxed_in": "r²SCAN+rVV10", "starting_structure": "a calculated one from the Alexandria database"}, "ground_state": {"method": "r²SCAN+rVV10", "program": "dft", "energy_above_hull_meV_per_atom": 26, "band_gap_eV": 0.81, "magnetic_order": "antiferromagnetic"}, "notes_on_the_results": {"notes": ["The remaining notes are on the crystal's structure and ground state.", "The crystal's relaxation moved far from the starting structure."]}, "run_times": {"this_property": ["HSE06 single point with band energies (28 atoms, 18 k-points, bands at 10 k-points, spin-polarised): 67 s on 16 vCPUs (AMD EPYC)."]}}